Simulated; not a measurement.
{"formula": "HfSe2", "space_group": "P-3m1", "property": "phonon-limited carrier mobility", "of": {"carriers": "electrons"}, "method": {"name": "Iterated Boltzmann equation with all phonons and electron–phonon matrix elements in PBEsol at the structure given, dipoles and quadrupoles included, on bands that our own script fitted to HSE06's, with spin–orbit coupling in the bands but not in the permittivities", "program": "ABINIT 10.8.3, and our DFT code for HSE06's bands", "known_error": "It leaves out defects, dopants and two-phonon scattering, and in our tests on ten mobilities it gave 0.7 to 3.2 times the measured value, and typically 1.7 times. None of those ten was across layers, where GaSe's electrons got 5 to 6.5 times their measured mobility."}, "notes": ["The conductivity mass is the harmonic mean over three axes.", "Values without an axis are means over directions.", "The phonon that bends the layers is hard to interpolate, and our own script may have corrected it, which moved that phonon by 15 to 27% in two tests.", "The acoustic phonons' share is that of the resistivity's mean over directions, on the coarser mesh of wavevectors.", "The remaining notes are on the crystal's structure and ground state.", "With spin–orbit coupling a gap in r²SCAN+rVV10 is usually too narrow, so it needn't be nearer the real one than the gap without."], "caution": "Some of these results are doubtful; see the notes after them.", "values": {"drift_mobility_300K_cm2_per_V_s": 43, "drift_mobility_by_axis_300K_cm2_per_V_s": {"a": 55, "c": 19}, "weighted_mobility_300K_cm2_per_V_s": 94, "diffusion_coefficient_300K_cm2_per_s": 1.1, "momentum_relaxation_time_300K_fs": 13, "acoustic_branches_share_of_resistance_to_nearest_5_percent": 5, "conductivity_mass_300K_in_electron_masses": 0.51, "conductivity_mass_by_axis_300K_in_electron_masses": {"a": 0.38, "c": 1.8}, "density_of_states_mass_of_all_valleys_300K_in_electron_masses": 1.7, "effective_density_of_states_300K_1e19_per_cm3": 5.5, "modelled_seebeck_coefficient_at_1e18_per_cm3_300K_microvolt_per_K": -520, "modelled_highest_power_factor_300K_microwatt_per_cm_K2": 12, "electronic_permittivity": 10.4, "static_permittivity": 46.5, "highest_phonon_energy_meV": 27}, "structure": {"cell": {"a": 3.752, "c": 6.207}, "sites": [["Hf", "1a", 0, 0, 0], ["Se", "2d", "1/3", "2/3", 0.2511]], "relaxed_in": "r²SCAN+rVV10", "starting_structure": "a calculated one from the Materials Project"}, "ground_state": {"method": "r²SCAN+rVV10", "program": "our DFT code", "energy_above_hull_meV_per_atom": 0, "magnetic_order": "none"}, "notes_on_the_results": {"notes": ["The power factor isn't converged with the carriers' mesh of wavevectors.", "The electrons lie in three valleys at L.", "The permittivities are PBEsol's, with its gap widened by 0.73 eV, as much as HSE06 widens it between PBEsol's edges. 1/ε∞ − 1/ε₀, together with the polar phonons' energy, sets how strongly those of long wavelength scatter. At shorter wavelengths the scattering keeps more of PBEsol's own screening.", "The Seebeck coefficient and the power factor are from a model with these carriers alone, in which the conductivity is a power of the energy, fitted to the Boltzmann equation's solution. The power factor is the highest within the doping that the model covers, at about 8 × 10¹⁹ per cm³. The model leaves out scattering by dopants, screening by their carriers, and phonon drag. In our tests on 19 samples of seven crystals, within the doping that it covers, it gave 0.3 to 1.4 times the measured Seebeck coefficients, and typically 0.8 times. It gave 1.2 to 6 times four measured power factors. With a third as many wavevectors the power factor is 42% higher, so it isn't converged. On that mesh the mobility changes the other way, so the difference comes from the model's fitted exponent or the density-of-states mass.", "With PBEsol's own bands (conductivity mass 0.54 mₑ) and electronic permittivity (12.8), the mobility would be about 1.2 times as high. With a third as many wavevectors for the carriers, the mobility is 18% lower, so a finer mesh would probably raise it further. That is for the mean. The coarser mesh gives 42 in the basal plane and 21 along c.", "So large a static permittivity rests on soft harmonic phonons, in a functional that didn't relax the structure, and may be far off. Seven such crystals got 0.5 to 4.7 times their measured values, and typically 1.2 times.", "The remaining notes are on the crystal's structure and ground state.", "At its size, the gap in r²SCAN+rVV10 is typically 20 to 40% too narrow, by our tests, and can be under half the real one."]}, "run_times": {"this_property": ["ABINIT, PBEsol search for band valleys with its ground state (3 atoms, bands with spin–orbit coupling): 2.1 min on 32 vCPUs (AMD EPYC).", "ABINIT, PBEsol DFPT electron–phonon coupling with its ground state and iterative Boltzmann mobilities (3 atoms, 48-point q-mesh, k-meshes up to 48×48×10 near the band edge, bands with spin–orbit coupling): 8.7 min on 60 vCPUs (AMD EPYC)."]}}